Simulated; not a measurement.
{"formula": "SrPd4As6", "space_group": "C2/c", "property": "relaxed structure and formation energy", "method": {"name": "r²SCAN", "program": "dft", "known_error": "On compounds other than oxides and halides in our tests, it missed measured formation enthalpies by 0.06 eV per atom and volumes by 1.6% on average. Its competing phases and elements may have used any of our builds. Put on one zero, their energies agreed within 0.13 meV per atom in nine of ten, but about one magnetic run in fifty ended in another state."}, "notes": ["A learned potential took the relaxation's first steps, and DFT finished it. No distortion of lower symmetry was looked for, except any that an order of spins or orbitals brings, so the crystal may be unstable against one.", "The hull is built from a list of measured and predicted phases of these elements, in the same method. Most of those were relaxed by a learned potential and then loosely by DFT, which in a few left the potential's cell as it was.", "In our tests the cohesive energies of 22 transition metals missed by 0.4 eV per atom on average, and a compound carries its elements' errors in proportion.", "A label such as Pd1 counts that element's sites, in the structure's order.", "The formation energy is relative to fcc Sr (ferromagnetic in r²SCAN, unlike the real metal; the moments lower that metal by about 8 meV per Sr atom), fcc Pd (ferromagnetic in r²SCAN, unlike the real metal; the moments lower that metal by about 10 meV per Pd atom) and black As (not its usual form).", "Our list of phases has no other structure of this formula, so none was compared."], "caution": "Some of these results are doubtful; see the notes after them.", "values": {"formation_energy_eV_per_atom": -0.581, "energy_above_hull_meV_per_atom": 0, "cohesive_energy_eV_per_atom": 3.8, "band_gap_eV": 0.0, "states_at_fermi_level_per_eV_per_atom": 0.03, "unenhanced_sommerfeld_coefficient_mJ_per_K2_per_mol_of_atoms": 0.07, "density_g_per_cm3": 7.34, "volume_Å3_per_atom": 19.81, "magnetic_order": "none", "dimensions_of_bonding": 3, "is_polar": false, "nearest_neighbours_Å": {"As–As": 2.42, "Pd–As": 2.44, "Sr–Pd": 2.95}, "neighbours": {"Sr": "6 Pd (2 at 2.95, 2 at 3.17 and 2 at 3.25 Å) and 4 As (2 at 3.48 and 2 at 3.58 Å) [4 more As at 3.79 to 3.84 Å]", "Pd1": "4 As (2 at 2.44 and 2 at 2.50 Å) and 2 Sr at 3.17 Å [PdAs₄ square]", "Pd2": "6 As (2 at 2.50 and 4 at 2.51 Å) [PdAs₆ octahedron, angles 83 to 97°]", "Pd3": "4 As at 2.46 to 2.53 Å and 2 Sr at 2.95 and 3.25 Å [PdAs₄, with angles of 88 to 172°]", "As1": "1 As at 2.47 Å, 3 Pd (1 at 2.51, 1 at 2.52 and 1 at 2.53 Å) and 2 Sr at 3.48 and 3.58 Å", "As2 and As3": "1 As at 2.42 to 2.45 Å and 3 Pd at 2.44 to 2.51 Å"}, "shortest_distances_of_other_pairs_Å": {"Pd–Pd": 3.56}, "lowest_mixture_of_other_formulas": [{"formula": "PdAs2", "space_group": "Pa-3", "share_of_atoms": 0.545, "formation_energy_eV_per_atom": -0.345, "structure_is_from": "the Materials Project"}, {"formula": "SrPd2As2", "space_group": "I4/mmm", "share_of_atoms": 0.455, "formation_energy_eV_per_atom": -0.839, "structure_is_from": "the Materials Project"}], "energy_above_that_mixture_meV_per_atom": -11}, "structure": {"cell": {"a": 8.664, "b": 8.393, "c": 11.989, "beta": 90.9}, "sites": [["Sr", "4e", 0, 0.1225, 0.25], ["Pd", "4a", 0, 0, 0], ["Pd", "4b", 0, 0.5, 0], ["Pd", "8f", 0.2055, 0.2012, 0.7506], ["As", "8f", 0.1171, 0.4766, 0.6923], ["As", "8f", 0.1299, 0.2457, 0.9474], ["As", "8f", 0.2494, 0.3725, 0.4447]], "relaxed_in": "r²SCAN", "before_relaxation": {"source": "a guess, made by putting other elements into another crystal's structure, and relaxing or resizing it with learned potentials", "space_group": "C2/c", "cell": {"a": 8.701, "b": 8.419, "c": 12.065, "beta": 90.8}, "sites": [["Sr", "4e", 0, 0.102, 0.25], ["Pd", "4a", 0, 0, 0], ["Pd", "4b", 0, 0.5, 0], ["Pd", "8f", 0.215, 0.2071, 0.7501], ["As", "8f", 0.1158, 0.4792, 0.6923], ["As", "8f", 0.1316, 0.2462, 0.9452], ["As", "8f", 0.2495, 0.373, 0.4451]]}}, "notes_on_the_results": {"notes": ["The states at the Fermi level are averaged over about 0.1 eV. Its bands overlap so little that this average may be what gives it most of them, so they and the Sommerfeld coefficient are only rough.", "Through its 4 As, Sr shares edges with 2 Pd, and corners with 4 Sr (Sr–As–Sr 117°) and 8 Pd. Through its 4 As, Pd1 shares corners with 8 Pd (Pd–As–Pd 102 to 120°). Through its 6 As, Pd2 shares corners with 4 Sr and 12 Pd (Pd–As–Pd 115 to 121°). Through its 4 As, Pd3 shares an edge with 1 Sr, and corners with 2 Sr and 8 Pd (Pd–As–Pd 102 to 121°).", "No lower state came from starting with parallel spins.", "It has no gap, as the valence and conduction bands overlap, by at least 0.03 eV.", "Its bands, in r²SCAN, touch or overlap only slightly, and that functional can close a real gap."]}, "run_times": {"relaxation_and_ground_state": ["The learned potential PET-MAD, first guess at the structure, which DFT may not use (22 atoms): 16 s on 4 vCPUs (AMD EPYC).", "r²SCAN single point (22 atoms, 24 k-points, spin-polarised): 38 s on 4 vCPUs (AMD EPYC).", "r²SCAN single point, 5 runs (22 atoms): from 6 s (72 k-points, light settings) to 49 s (128 k-points) on 16 vCPUs, summing to 2.0 min.", "r²SCAN relaxation (22 atoms, 48 k-points, 6 steps): 13 s on 16 vCPUs (AMD EPYC).", "r²SCAN single point with band energies, 3 runs (22 atoms, 100 k-points): from 23 s (bands at 30 k-points) to 1.8 min (bands at 168 k-points) on 16 vCPUs (Intel Xeon), summing to 2.8 min.", "Together these used 84 vCPU-minutes."]}}